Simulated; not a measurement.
{"formula": "Ca2Pd15Ag2", "space_group": "R-3m", "property": "electric field gradients and quadrupole couplings", "method": {"name": "r²SCAN", "program": "our DFT code", "known_error": "In our tests on 74 crystals, 83 quadrupole couplings of various elements lay typically 10% from the measured ones, and within 25% four times in five, though small ones can be far off."}, "notes": ["The gradients are for atoms at rest. Vzz is the tensor's principal value of largest size. A coupling is the size of eQVzz/h, for the isotope's tabulated quadrupole moment Q (Stone, IAEA, INDC(NDS)-0833, 2021). A site's number counts its element's sites in the structure's order."], "caution": "Some of these results are doubtful; see the notes after them.", "values": {"sites": {"Ca": {"Vzz_1e21_V_per_m2": 1.7, "asymmetry": 0.0, "Vzz_axis": "along c (towards a neighbouring Ag)", "isotope": "43Ca", "quadrupole_coupling_size_MHz": 1.68, "highest_NQR_line_MHz": 0.36}, "Pd1": {"Vzz_1e21_V_per_m2": -2.1, "asymmetry": 0.14, "isotope": "105Pd", "quadrupole_coupling_size_MHz": 33.4, "highest_NQR_line_MHz": 9.99}, "Pd2": {"Vzz_1e21_V_per_m2": 1.24, "asymmetry": 0.74, "isotope": "105Pd", "quadrupole_coupling_size_MHz": 19.9, "highest_NQR_line_MHz": 5.48}, "Pd3": {"Vzz_1e21_V_per_m2": 2.36, "asymmetry": 0.7, "isotope": "105Pd", "quadrupole_coupling_size_MHz": 37.6, "highest_NQR_line_MHz": 10.5}, "Ag": {"Vzz_1e21_V_per_m2": 5.58, "asymmetry": 0.0}}}, "structure": {"cell": {"a": 9.136, "c": 13.457}, "sites": [["Ca", "6c", 0, 0, 0.3436], ["Pd", "9d", 0.5, 0, 0.5], ["Pd", "18f", 0.3073, 0, 0], ["Pd", "18h", 0.1645, 0.8355, 0.4896], ["Ag", "6c", 0, 0, 0.0997]], "relaxed_in": "r²SCAN", "starting_structure": "a calculated one from the Alexandria database"}, "ground_state": {"method": "r²SCAN", "program": "our DFT code", "energy_above_hull_meV_per_atom": 23, "magnetic_order": "none"}, "notes_on_the_results": {"notes": ["The gradient at Pd1, Pd2 and Pd3 is what is left of large parts that cancel. In our repeats of gradients over 0.3 × 10²¹ V/m² that passed our other checks, our DFT code's and VASP's sizes differed by over a quarter at 3 of 36 sites of Pd and 12 of 55 of Pt.", "At Pd1, Pd2, Pd3 and Ag, a coarser mesh of k-points may change the gradient by up to a quarter, or by 0.04 × 10²¹ V/m² where it is small."]}, "run_times": {"this_property": ["Our DFT code, r²SCAN single point with electric field gradients, 2 runs (19 atoms): 21 s (7×7×7 k-mesh) and 49 s (9×9×9 k-mesh) on 16 vCPUs (Intel Xeon)."]}}